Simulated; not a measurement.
{"formula": "Ge2VO6", "space_group": "P2_1/c", "property": "relaxed structure and formation energy", "method": {"name": "r²SCAN+U (U = 1 eV on V)", "program": "dft", "known_error": "On oxides and halides with a U in our tests, it missed measured formation enthalpies by 0.03 eV per atom and volumes by 1% on average. Its competing phases and elements may have used one too. Put on one zero, their energies agreed within 0.13 meV per atom in nine of ten, but about one magnetic run in fifty ended in another state."}, "notes": ["The hull is built from a list of measured and predicted phases of these elements, in the same method. Most of those were relaxed by a learned potential and then loosely by DFT, which in a few left the potential's cell as it was.", "The energies of the metals with a U, and of O₂, F₂ and Cl₂, each have a shift that is fitted to measured formation enthalpies.", "A label such as Ge1 counts that element's sites, in the structure's order.", "The formation energy is relative to diamond Ge, V's fitted energy and O₂'s fitted energy.", "In our tests on six oxides and oxyhalides of Ti or V with one d electron, the gap in r²SCAN with a U was 0.1 to 0.7 eV too narrow in three, but about 0.8 too wide in the three whose measured gaps are only 0.1 to 0.2 eV.", "r²SCAN+U can choose the wrong magnetic order, or give one to a crystal that really has none.", "A U can give moments to a compound with one d electron that really has none, as it does the metal SrVO₃, and VO₂, whose ions really pair."], "caution": "Some of these results are doubtful; see the notes after them.", "structure": {"cell": {"a": 9.551, "b": 8.734, "c": 5.505, "beta": 103.31}, "sites": [["Ge", "4e", 0.0431, 0.164, 0.286], ["Ge", "4e", 0.4528, 0.1594, 0.6833], ["V", "4e", 0.2496, 0.6504, 0.9988], ["O", "4e", 0.1122, 0.5212, 0.8649], ["O", "4e", 0.1114, 0.2113, 0.0305], ["O", "4e", 0.1452, 0.6737, 0.2857], ["O", "4e", 0.3562, 0.68, 0.7452], ["O", "4e", 0.3788, 0.2445, 0.3986], ["O", "4e", 0.3956, 0.529, 0.181]], "relaxed_in": "r²SCAN+U (U = 1 eV on V)", "before_relaxation": {"source": "a calculated one from the Alexandria database", "space_group": "P2_1/c", "cell": {"a": 9.712, "b": 8.876, "c": 5.579, "beta": 103.12}, "sites": [["Ge", "4e", 0.0426, 0.1644, 0.2921], ["Ge", "4e", 0.4528, 0.1607, 0.6813], ["V", "4e", 0.25, 0.6494, 0.9992], ["O", "4e", 0.11, 0.5206, 0.8617], ["O", "4e", 0.1114, 0.2136, 0.0384], ["O", "4e", 0.1453, 0.6754, 0.2806], ["O", "4e", 0.3571, 0.6813, 0.7457], ["O", "4e", 0.379, 0.2473, 0.3996], ["O", "4e", 0.3955, 0.5269, 0.1785]]}}, "values": {"formation_energy_eV_per_atom": -2.009, "energy_above_hull_meV_per_atom": 95, "band_gap_eV": 1.03, "gap_is_direct": false, "least_direct_gap_eV": 1.05, "density_g_per_cm3": 4.34, "volume_Å3_per_atom": 12.41, "magnetic_order": "ferromagnetic", "kind_of_order_is_decided_in_this_method": false, "net_moment_μB_per_formula_unit": 1.0, "dimensions_of_bonding": 3, "is_polar": false, "nearest_neighbours_Å": {"Ge–O": 1.73, "V–O": 1.76}, "neighbours": {"Ge1 and Ge2": "4 O at 1.73 to 1.78 Å [GeO₄ tetrahedron, angles 103 to 114°]", "V": "6 O at 1.76 to 2.11 Å [VO₆ octahedron, uneven bonds, angles 72 to 105°]", "O1 and O6": "1 V at 1.76 to 1.85 Å and 1 Ge at 1.73 to 1.76 Å (V–O–Ge 138 to 153°)", "O2 and O5": "2 Ge at 1.73 to 1.74 Å (129 to 133° apart)", "O3 and O4": "1 Ge at 1.75 to 1.78 Å and 2 V at 1.92 to 2.11 Å"}, "shortest_distances_of_other_pairs_Å": {"Ge–Ge": 3.14, "Ge–V": 3.22, "V–V": 3.26}, "lowest_mixture_of_other_formulas": [{"formula": "GeO2", "space_group": "P4_2/mnm", "share_of_atoms": 0.667, "formation_energy_eV_per_atom": -1.917, "structure_is_from": "the Materials Project"}, {"formula": "VO2", "space_group": "P2_1/c", "share_of_atoms": 0.333, "formation_energy_eV_per_atom": -2.465, "structure_is_from": "our own calculations"}], "energy_above_that_mixture_meV_per_atom": 90}, "notes_on_the_results": {"notes": ["DFT reaches this structure both by itself and after a learned potential has taken the relaxation's first steps. No distortion of lower symmetry was looked for, except any that an order of spins or orbitals brings, so the crystal may be unstable against one.", "Another state ties with parallel spins, which are shown by convention.", "Through its 4 O, each Ge shares corners with 2 Ge (Ge–O–Ge 129 to 133°) and 3 V. Through its 6 O, V shares edges with 2 V, and corners with 6 Ge.", "The crystal lies 95 meV per atom above another structure of this formula, one from our own calculations in space group P4_2/mnm. That structure has a formation energy of −2.104 eV per atom and 9.5 Å³ per atom, and is listed with 18 atoms in its primitive cell. On its own mesh of k-points, that structure's gap is 1.7 eV in r²SCAN+U (a full calculation may find another magnetic order, and a gap that differs by about 1 eV).", "The magnetic order is undecided, since the lowest states are too close to rank with confidence.", "The gap depends on the order: in r²SCAN+U and on the same k-points, another state, with opposed spins and no net moment, has a gap that is 0.11 eV wider.", "Occupations of the d shells' natural orbitals, out of 1 for each spin, with U = 1 eV on V: V, majority 0.98, 0.33, 0.30, 0.23, 0.22 and minority 0.29, 0.27, 0.18 × 2, 0.11.", "The electrons with a U may settle in several states, and this is the lowest that a search found in this cell.", "The band gap is indirect, from Γ to a point near k = (0, 0.33, 0). At their nearest, the two edges' k-points lie 0.24 Å⁻¹ apart. Both edges of the gap belong to the majority spin. The least direct gap within one spin lies at a point near k = (0, 0.29, 0). Here k is in the reciprocal axes of the conventional cell."]}, "run_times": {"relaxation_and_ground_state": ["The learned potential PET-OMat, first guess at the structure, which DFT may not use (36 atoms): 16 s on 4 vCPUs (AMD EPYC).", "r²SCAN+U single point, 28 runs (spin-polarised): from 12 s (36 atoms, 16 k-points, light settings) to 2.8 min (36 atoms, 96 k-points) on 16 vCPUs (AMD EPYC), summing to 17 min.", "r²SCAN+U single point (36 atoms, 24 k-points, light settings): 23 s on 4 vCPUs (AMD EPYC).", "r²SCAN+U search for the lowest filling of the orbitals, 3 runs (36 atoms, 6 k-points, spin-polarised, light settings): 24 s to 3.0 min each on 4 vCPUs (AMD EPYC), summing to 6.1 min.", "r²SCAN+U relaxation, 2 runs (36 atoms, spin-polarised): 50 s (16 k-points, 9 steps) and 2.5 min (54 k-points, 13 steps) on 16 vCPUs (AMD EPYC).", "r²SCAN+U single point with band energies, 3 runs (36 atoms, 96 k-points, spin-polarised): from 36 s (bands at 10 k-points) to 96 s (bands at 67 k-points) on 16 vCPUs (AMD EPYC), summing to 3.0 min.", "Together these used 6.7 vCPU-hours."]}}